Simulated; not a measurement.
{"formula": "Ba2NbN3", "space_group": "C2/c", "property": "Raman spectrum", "method": {"name": "harmonic modes at Γ, from force constants, Born charges and Raman tensors by perturbation theory in r²SCAN, with Placzek's formula for a powder's areas at 532 nm and 300 K, off resonance", "program": "The DFT code, with our own scripts for the modes, their symmetries and their areas", "known_error": "In our tests on 40 insulators, half of 110 measured Raman lines were met within 1.4%, and nine in ten within 7%; the line of largest area was the one that is measured strongest in 8 of 10 crystals (whose spectra we took from memory), and no efficiency was set against a measured one."}, "notes": ["Strongest means of largest area. Widths aren't calculated, and a narrow line may stand taller.", "Only a few kinds of bond are examined in naming a mode's motion, so it may also stretch others.", "The remaining notes are on the crystal's structure and ground state.", "The gap in r²SCAN is typically 20 to 30% too narrow, by our tests."], "caution": "Some of these results are doubtful; see the notes after them.", "values": {"lines_allowed_by_symmetry": 36, "strongest_line_cm-1": 776, "strongest_line_percent_of_area": 18, "strongest_line_efficiency_1e-9_per_cm_per_sr": 680, "total_efficiency_1e-9_per_cm_per_sr": 3700, "lines": [{"frequency_cm-1": 45, "symmetry": "Bg", "area_percent_of_strongest": null, "kinetic_energy_and_motion": "Ba 70%, Nb 21%"}, {"frequency_cm-1": 57, "symmetry": "Ag", "area_percent_of_strongest": 26, "kinetic_energy_and_motion": "Ba 79%"}, {"frequency_cm-1": 62, "symmetry": "Ag", "area_percent_of_strongest": 30, "kinetic_energy_and_motion": "Ba 70%, Nb 18%"}, {"frequency_cm-1": 69, "symmetry": "Bg", "area_percent_of_strongest": 30, "kinetic_energy_and_motion": "Ba 95%"}, {"frequency_cm-1": 71, "symmetry": "Ag", "area_percent_of_strongest": 6, "kinetic_energy_and_motion": "Ba 84%"}, {"frequency_cm-1": 78, "symmetry": "Bg", "area_percent_of_strongest": 16, "kinetic_energy_and_motion": "Ba 91%"}, {"frequency_cm-1": 96, "symmetry": "Bg", "area_percent_of_strongest": 3, "kinetic_energy_and_motion": "Ba 97%"}, {"frequency_cm-1": 98, "symmetry": "Ag", "area_percent_of_strongest": 20, "kinetic_energy_and_motion": "Ba 99%"}, {"frequency_cm-1": 102, "symmetry": "Bg", "area_percent_of_strongest": 2, "kinetic_energy_and_motion": "Ba 85%"}, {"frequency_cm-1": 103, "symmetry": "Ag", "area_percent_of_strongest": 34, "kinetic_energy_and_motion": "Ba 94%"}, {"frequency_cm-1": 121, "symmetry": "Bg", "area_percent_of_strongest": "<1", "kinetic_energy_and_motion": "Ba 80%"}, {"frequency_cm-1": 122, "symmetry": "Ag", "area_percent_of_strongest": 17, "kinetic_energy_and_motion": "Ba 89%"}, {"frequency_cm-1": 126, "symmetry": "Bg", "area_percent_of_strongest": "<1", "kinetic_energy_and_motion": "Nb 41%, Ba 40%, N 19%"}, {"frequency_cm-1": 133, "symmetry": "Ag", "area_percent_of_strongest": 28, "kinetic_energy_and_motion": "N 58%, Ba 30%"}, {"frequency_cm-1": 149, "symmetry": "Ag", "area_percent_of_strongest": 17, "kinetic_energy_and_motion": "Ba 43%, N 34%, Nb 23%"}, {"frequency_cm-1": 155, "symmetry": "Bg", "area_percent_of_strongest": 3, "kinetic_energy_and_motion": "Nb 41%, N 35%, Ba 23%"}, {"frequency_cm-1": 177, "symmetry": "Bg", "area_percent_of_strongest": "<1", "kinetic_energy_and_motion": "Nb 53%, N 36%"}, {"frequency_cm-1": 193, "symmetry": "Bg", "area_percent_of_strongest": 8, "kinetic_energy_and_motion": "N 69%, Nb 26%"}, {"frequency_cm-1": 196, "symmetry": "Ag", "area_percent_of_strongest": 2, "kinetic_energy_and_motion": "N 55%, Nb 38%"}, {"frequency_cm-1": 229, "symmetry": "Ag", "area_percent_of_strongest": 29, "kinetic_energy_and_motion": "N 56%, Nb 42%"}, {"frequency_cm-1": 242, "symmetry": "Bg", "area_percent_of_strongest": 41, "kinetic_energy_and_motion": "N 99%"}, {"frequency_cm-1": 260, "symmetry": "Bg", "area_percent_of_strongest": 9, "kinetic_energy_and_motion": "N 91%"}, {"frequency_cm-1": 269, "symmetry": "Ag", "area_percent_of_strongest": 27, "kinetic_energy_and_motion": "N 84%, Nb 15%"}, {"frequency_cm-1": 332, "symmetry": "Bg", "area_percent_of_strongest": 1, "kinetic_energy_and_motion": "N 85%"}, {"frequency_cm-1": 336, "symmetry": "Ag", "area_percent_of_strongest": 22, "kinetic_energy_and_motion": "N 95%"}, {"frequency_cm-1": 351, "symmetry": "Bg", "area_percent_of_strongest": "<1", "kinetic_energy_and_motion": "N 89%"}, {"frequency_cm-1": 358, "symmetry": "Ag", "area_percent_of_strongest": 5, "kinetic_energy_and_motion": "N 69%, Nb 30%"}, {"frequency_cm-1": 366, "symmetry": "Bg", "area_percent_of_strongest": 11, "kinetic_energy_and_motion": "N 96%"}, {"frequency_cm-1": 381, "symmetry": "Ag", "area_percent_of_strongest": 31, "kinetic_energy_and_motion": "N 69%, Nb 30%"}, {"frequency_cm-1": 465, "symmetry": "Ag", "area_percent_of_strongest": 9, "kinetic_energy_and_motion": "N 69%, Nb 31%"}, {"frequency_cm-1": 636, "symmetry": "Ag", "area_percent_of_strongest": 5, "kinetic_energy_and_motion": "N 80%, Nb 20%; stretches Nb–N"}, {"frequency_cm-1": 638, "symmetry": "Bg", "area_percent_of_strongest": 3, "kinetic_energy_and_motion": "N 81%, Nb 19%; stretches Nb–N"}, {"frequency_cm-1": 675, "symmetry": "Bg", "area_percent_of_strongest": 6, "kinetic_energy_and_motion": "N 89%; stretches Nb–N"}, {"frequency_cm-1": 740, "symmetry": "Bg", "area_percent_of_strongest": 2, "kinetic_energy_and_motion": "N 86%; stretches Nb–N"}, {"frequency_cm-1": 776, "symmetry": "Ag", "area_percent_of_strongest": 100, "kinetic_energy_and_motion": "N 93%; stretches Nb–N"}, {"frequency_cm-1": 896, "symmetry": "Bg", "area_percent_of_strongest": "<1", "kinetic_energy_and_motion": "N 99%; stretches Nb–N"}], "optical_modes_by_where_symmetry_allows_them": {"Raman": "17Ag + 19Bg", "infrared": "16Au + 17Bu"}, "mean_electronic_permittivity": 5.92}, "structure": {"cell": {"a": 6.174, "b": 11.815, "c": 13.278, "beta": 91.49}, "sites": [["Ba", "8f", 0.2426, 0.1138, 0.4237], ["Ba", "8f", 0.2464, 0.1986, 0.8569], ["Nb", "8f", 0.2386, 0.498, 0.3338], ["N", "4e", 0, 0.0063, 0.25], ["N", "4e", 0, 0.567, 0.25], ["N", "8f", 0.1852, 0.3435, 0.3707], ["N", "8f", 0.223, 0.0895, 0.0495]], "relaxed_in": "r²SCAN", "starting_structure": "a calculated one from the Materials Project"}, "ground_state": {"method": "r²SCAN", "program": "dft", "energy_above_hull_meV_per_atom": 0, "magnetic_order": "none"}, "notes_on_the_results": {"notes": ["Its lines under 50 cm⁻¹ aren't counted among the strongest, in the shares or in the efficiencies. They lie close to the laser's own line, and their areas go nearly as the inverse square of an unsure frequency. As calculated, and in percent of the strongest line above 50 cm⁻¹, the area is 4 at 45 cm⁻¹.", "In the vibration at 776 cm⁻¹, with the largest move of an atom taken as 0.1 Å, the first-order changes of length include −0.01 to +0.11 Å for Nb–N (1.90 to 2.00 Å long, and changing most at 1.90) and −0.10 to +0.02 Å for Ba–N (2.76 to 3.17 Å long, and changing most at 2.87).", "For the three strongest lines above 50 cm⁻¹, the sites with at least 15% of the kinetic energy are: N4 (53%) and N3 (40%) in the Ag line at 776 cm⁻¹; N3 (74%) in the Bg line at 242 cm⁻¹; Ba1 (61%) and Ba2 (33%) in the Ag line at 103 cm⁻¹. An element's sites are numbered in the structure's order.", "With a least direct gap of only 2.34 eV in r²SCAN, the Raman strengths are rough, and in our test a gap of 1.2 eV gave ZnO the wrong strongest line. They grow fast as a gap narrows, so any error in the gap shows in them, and a laser of 2.33 eV that is near the real gap, or above it, gives other strengths, by resonance.", "A separate calculation of its harmonic spectrum, by frozen waves, found no imaginary mode at its own wavevectors."]}, "run_times": {"this_property": ["r²SCAN DFPT Γ-point phonons, permittivity and Born charges with their ground state (24 atoms, 30 k-points, further k-points of its own for the field's response): 88 s on 16 vCPUs (AMD EPYC).", "r²SCAN DFPT Raman tensors and χ⁽²⁾ with their ground state (24 atoms, 32 k-points, further k-points of its own for the field's response): 6.5 min on 16 vCPUs (Intel Xeon).", "Together these used 2.1 vCPU-hours."]}}